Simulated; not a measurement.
{"series": "B in place of Si at the dislocations of 3C-SiC", "what_changes": "the dislocation", "about": "These values are gathered from the members' own records, and the series may have further members that aren't given here. A pair of members is compared in the methods that have both. The methods disagree on it if two put it in opposite orders, each by more than any stated margin, and it's otherwise too close to tell if one is within that margin. Signs are counted likewise. A percentage is null where the mean size is within the margin. Agreement between methods doesn't show that they're right.", "quantities": [{"quantity": "the binding energy at the best place found, with the Fermi level at mid-gap unless a note says otherwise, in eV (positive for attraction)", "methods_and_checks": ["Plane-wave PAW DFT, on periodic arrays of dislocations 1 to 4 nm apart. r²SCAN relaxed the structures, and the other methods are single points. This kind of calculation missed its small check against measurements. In Si, r²SCAN binds neutral O 44% and neutral B 90% more strongly than measured, and neutral Au 53% more weakly, though measurements average over sites. A weaker check of sites, mostly against images of nitride alloys, passed with 9 of 10: in eight cases in GaN, AlN and diamond (four from one experiment) r²SCAN puts the solute on the observed side of the core, as its size alone would, and in GaN it picks the dislocation that gathers more Al, but not the one that gathers more Mg. Binding energies in other hosts, and the charge levels, are unchecked."], "members": [{"member": "90° Shockley partial (C core; double period)", "note": "Its charge is 0 at the core and −1 in the perfect crystal.", "r²SCAN": 0.72, "HSE06": 0.79, "dielectric-dependent r²SCAN hybrid": 0.84}, {"member": "90° Shockley partial (Si core; double period)", "note": "Its charge is +1 at the core and −1 in the perfect crystal.", "r²SCAN": 1.82, "HSE06": 2.05, "dielectric-dependent r²SCAN hybrid": 1.99}, {"member": "30° Shockley partial (C core)", "note": "Its charge is −1 at the core and −1 in the perfect crystal.", "r²SCAN": 0.36, "HSE06": 0.34, "dielectric-dependent r²SCAN hybrid": 0.36}, {"member": "30° Shockley partial (Si core)", "note": "Its charge is +1 at the core and −1 in the perfect crystal.", "r²SCAN": 2.05, "HSE06": 2.28, "dielectric-dependent r²SCAN hybrid": 2.24}, {"member": "Lomer edge dislocation (C core)", "note": "Its charge is 0 at the core and −1 in the perfect crystal. Its record lists doubts.", "r²SCAN": 1.08, "HSE06": 1.11, "dielectric-dependent r²SCAN hybrid": 1.17}, {"member": "Lomer edge dislocation (Si core)", "note": "Its charge is +1 at the core and −1 in the perfect crystal. Its record lists doubts.", "r²SCAN": 1.03, "HSE06": 1.3, "dielectric-dependent r²SCAN hybrid": 1.2}, {"member": "perfect screw dislocation (glide set)", "note": "Its charge is +1 at the core and −1 in the perfect crystal. Its record lists doubts.", "r²SCAN": 2.16, "HSE06": 2.41, "dielectric-dependent r²SCAN hybrid": 2.35}], "agreement": {"margin": 0.03, "all methods": {"on_each_member's_sign": {"agree": 7, "disagree": 0}, "on_each_pair's_order": {"agree": 20, "disagree": 1}}, "HSE06 against r²SCAN": {"on_each_member's_sign": {"agree": 7, "disagree": 0}, "on_each_pair's_order": {"agree": 20, "disagree": 1}, "mean_difference": 0.151, "mean_absolute_difference_as_percent_of_the_mean_size": 11.9, "mean_absolute_difference_in_changes_between_members_as_percent_of_their_mean_size": 16.6}, "dielectric-dependent r²SCAN hybrid against r²SCAN": {"on_each_member's_sign": {"agree": 7, "disagree": 0}, "on_each_pair's_order": {"agree": 20, "disagree": 0, "too_close_to_tell": 1}, "mean_difference": 0.133, "mean_absolute_difference_as_percent_of_the_mean_size": 10.1, "mean_absolute_difference_in_changes_between_members_as_percent_of_their_mean_size": 9.3}}}]}